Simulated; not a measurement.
{"step": "H2O* + I* → HI* + OH*", "face": "CsCl-type RuSi(110)", "about": "Part of a network of reactions for the thermal atomic layer deposition of RuSi on itself. The slab was cut from the crystal at rev-vdW-DF2's lattice (a = 2.931 Å), and is 6.3 Å thick, with its lowest 50% of atoms held and Ru and Si outermost. In rev-vdW-DF2 it had the lowest surface energy of 8 endings of 5 low-index faces that aren't polar, each in its smallest cell, at chemical potentials midway between those of the film's equilibria with its two neighbouring solids. In rev-vdW-DF2's tests of this slab with Cl, CO and an adatom, a finer k-mesh than the energies' moved an energy of adsorption by up to 0.03 eV (1.5%), a wider cell (where the site was the same) by 0.02 eV (1.1%), and more held layers by 0.04 eV (2.2%), where the percentages are of those energies' mean size. The film is taken to be this form of the crystal, though it may grow in another, or be amorphous.", "method": "Plane-wave PAW DFT in our DFT code. rev-vdW-DF2 made the structures and vibrations, from starts that learned potentials proposed, and r²SCAN+rVV10, optB88-vdW and RPBE are single points on those structures. optB88-vdW is close kin to rev-vdW-DF2, so their agreement shows little, and RPBE has no dispersion, so it binds large fragments too weakly. A star marks what is adsorbed. Each fragment is alone in its cell on a clean face, where a film that grows is crowded and rough. Energies are electronic, with no zero-point energy unless they say so. The slab is Ru32Si32, with its lowest 32 atoms held, in a cell of 0.97 nm² by 22.5 Å, with a dipole correction. Its k-mesh is 2×2 shifted for structures and 3×3 for energies, which are extrapolated from a Gaussian smearing of 0.2 eV. Each energy had a search for lower electronic states. rev-vdW-DF2's also tested for a magnet, and the other methods have spin only where it found one. Wavenumbers are with the slab held still, so by the reduced mass the stretch of a bond to one of its atoms is too low, by up to about half where that atom is much the lighter. Reactants and products are each at their lowest found, and apart, from runs that aren't among those timed here. Atoms count as bonded within 1.22 times the sum of their covalent radii plus 0.1 Å, and hollows of different stacking aren't told apart.", "search": "The learned potential PET-MAD began 18 scans and 40 guesses with the bonds half made, and refined the lowest, which it also tried at 24 other places. Another learned potential climbed from 32 copies of the lowest tops. DFT tried 2 of the lowest paths, and a lower one may exist. Moves between sites and conformers are taken to be faster than the step. One calculator jumped between all these structures, which is the likely cause of any warning on its trajectory's energy.", "known_errors": ["Against 15 barriers of small molecules on Ru, Rh, Ir and NiAl, derived from measurements (three are those of functionals that match molecular beams, one of them RPBE), the mean absolute error was 0.41 eV (46% of the mean size) in rev-vdW-DF2, 0.50 (55%) in r²SCAN+rVV10, 0.35 (39%) in optB88-vdW and 0.16 (18%) in RPBE. On average rev-vdW-DF2 put the 7 from the gas 0.56 eV (77%) too low, the 5 splittings on the surface 0.29 eV (31%) too low and the 3 recombinations 0.28 eV (22%) too high. In rev-vdW-DF2, 29 differences between them of over 0.2 eV (0.87 on average) were 58% off, and 86% had the right sign. So rev-vdW-DF2 missed our pass mark (0.2 eV and 25%, with differences under 50% off and 85% right in sign). RPBE met it. Trends between faces are barely tested. No measured case had a halogen, a precursor or a large ligand, or was on Mo or a silicide.", "A random 162 steps were searched again on PET-MAD alone, about three times as hard and from another seed. In rev-vdW-DF2 its top was over 0.1 eV lower (about 14% of a typical barrier) in 24, and that much higher in 11. Only 10 of the lower ones were converged saddles that lead to the products, and those were at most 0.5 eV lower.", "As a test of the program alone, VASP made r²SCAN+rVV10 single points on the same structures for 1099 steps of smaller fragments without spin. Its barriers differed from our DFT code's by a mean 0.004 eV (0.6% of their mean size), and by at most 0.03."], "outcome": "The top is a saddle that was converged on DFT's forces, with a negative curvature along its mode. DFT relaxations from its two sides gave the structures before and after it. Those could stop at 0.05 eV/Å, so either may be a shelf and no true minimum.", "top_above_the_reactants_eV": {"rev-vdW-DF2": 1.1, "r²SCAN+rVV10": 1.28, "optB88-vdW": 0.94, "RPBE": 1.11, "range": "0.34 eV, 31% of their mean size (0.34 eV without RPBE)"}, "reaction_energy_eV": {"rev-vdW-DF2": 1.07, "r²SCAN+rVV10": 1.19, "optB88-vdW": 0.89, "RPBE": 0.99, "range": "0.30 eV, 29% of their mean size (0.30 eV without RPBE)", "signs": "agree"}, "rates": {"about": "By transition-state theory, at kT/h over the highest in free energy of the top and the two sides, with no tunnelling, diffusion or count of equivalent paths. Where two fragments meet, a constant is per site, and is to be multiplied by both coverages. The adsorbate's atoms vibrate harmonically on a rigid slab, with imaginary modes and those under 50 cm⁻¹ raised to that, which understates the entropy of what is loosely bound.", "°C": [200, 300, 400], "forward": {"rev-vdW-DF2_zero_point_change_to_the_top_eV": -0.14, "rev-vdW-DF2_prefactor_over_the_top_at_300_°C_per_s": "2.8e+11", "log10_rate_constant_per_s": {"rev-vdW-DF2": [1.3, 3.0, 4.3], "r²SCAN+rVV10": [-0.6, 1.5, 2.9], "optB88-vdW": [3.0, 4.4, 5.5], "RPBE": [1.2, 2.9, 4.2], "range": [3.6, 2.9, 2.6], "range_without_RPBE": [3.6, 2.9, 2.6]}}, "backward": {"rev-vdW-DF2_zero_point_change_to_the_top_eV": -0.01, "rev-vdW-DF2_prefactor_over_the_top_at_300_°C_per_s": "5.8e+11", "log10_rate_constant_per_s": {"rev-vdW-DF2": [11.6, 11.6, 11.6], "r²SCAN+rVV10": [11.0, 11.1, 11.2], "optB88-vdW": [11.4, 11.4, 11.5], "RPBE": [10.6, 10.8, 10.9], "range": [1.0, 0.8, 0.7], "range_without_RPBE": [0.6, 0.5, 0.4]}}}, "in_rev-vdW-DF2": {"apart": {"H2O*": "O to 1 Ru", "I*": "I to 2 Ru", "HI*": "I to 1 Ru", "OH*": "O to 1 Si"}, "along_the_path": {"before": {"eV_against_the_top_on_the_structures_mesh": -0.91, "parting_O1–H2_Å": 0.98, "forming_H2–I4_Å": 2.73, "bonded": "I to 2 Ru"}, "top": {"eV_against_the_top_on_the_structures_mesh": 0.0, "parting_O1–H2_Å": 1.74, "forming_H2–I4_Å": 1.73, "bonded": "O to 1 Si; I to 1 Ru"}, "after": {"eV_against_the_top_on_the_structures_mesh": -0.05, "parting_O1–H2_Å": 2.98, "forming_H2–I4_Å": 1.65, "bonded": "O to 1 Si; I to 1 Ru"}}, "at_the_top": {"bonds_to_the_slab_Å": {"O1–Si(s)": [1.76], "I4–Ru(s)": [2.85]}, "own_bonds_Å": {"O1–H3": 0.98, "H2–I4": 1.73}, "bader_charge_e": -0.63, "bader_charges_e": {"O1": -1.32, "H2": 0.13, "H3": 0.56, "I4": 0.01}, "work_function_eV": {"clean": 5.14, "with_it": 4.58}, "d_band_centre_of_the_bonded_atoms_when_clean_eV": -1.33, "largest_move_of_a_slab_atom_Å": 0.61, "wavenumbers_cm-1": "82i 34 73 89 127 313 453 546 712 879 1325 3611", "structure_Å": "O1 0.00 0.00 2.28; H2 -0.30 -1.70 2.54; H3 0.84 0.20 2.74; I4 -0.57 -3.40 2.71; Si(s) 0.01 0.51 0.60; Ru(s) -0.78 -4.16 -0.03"}}, "run_times": ["a search for a fragment's poses with the learned potential PET-MAD (67 atoms): 131 s on 16 vCPUs (AMD EPYC).", "a search for a step's saddles with the learned potential PET-MAD (68 atoms): 446 s on 16 vCPUs (AMD EPYC).", "rev-vdW-DF2 search for a saddle and its ends in our DFT code, with the learned potential PET-MAD choosing the steps, 2 runs (68 atoms): 247 to 329 s each on 16 vCPUs (AMD EPYC).", "rev-vdW-DF2 relaxation of a slab in our DFT code (64 atoms): 22 s on 16 vCPUs (AMD EPYC).", "rev-vdW-DF2 single point on a slab in our DFT code, with a search for lower electronic states, 3 runs (64 to 68 atoms): 13 to 151 s each on 16 vCPUs (AMD EPYC).", "r²SCAN+rVV10 single point on a slab in our DFT code, with a search for lower electronic states, 2 runs (64 to 68 atoms): 57 to 64 s each on 16 vCPUs (AMD EPYC).", "optB88-vdW single point on a slab in our DFT code, with a search for lower electronic states, 2 runs (64 to 68 atoms): 25 to 45 s each on 16 vCPUs (AMD EPYC).", "RPBE single point on a slab in our DFT code, with a search for lower electronic states, 2 runs (64 to 68 atoms): 15 to 26 s each on 16 vCPUs (AMD EPYC).", "searches for saddles and their ends with a learned potential, and not DFT (68 atoms): 38 s on one shared H100.", "rev-vdW-DF2 force constants of an adsorbate by finite differences in our DFT code (68 atoms): 304 s on 16 vCPUs (AMD EPYC)."]}